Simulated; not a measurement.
{"formula": "Cs3Rb2AtO6", "space_group": "C2/m", "property": "refractive index and optical absorption", "method": {"name": "r²SCAN by independent particles, moved to HSE06's gap, without excitons, local fields, phonons or spin–orbit coupling", "program": "dft", "known_error": "In our tests on 54 crystals with direct gaps over 1.2 eV, it missed the refractive index measured below the gap by 3% on average, while Abbe numbers were about a quarter too high, and absorption near the edge was often only half the measured."}, "notes": ["If p, d or f levels of At form a band edge, spin–orbit coupling mixes them, which can brighten a weak or forbidden transition, though not one that parity forbids.", "The onsets share the error of HSE06's gap. In our tests on 150 semiconductors to which it gave 1 to 4 eV, HSE06 missed the measured gap by 0.3 eV on average, and was up to about 1 eV too narrow in ionic ones.", "The remaining notes are on the crystal's structure and ground state.", "Nearly all the compounds of At from which the hull is built are copies of like elements' compounds, so a missing competing phase is likelier than usual.", "Spin–orbit coupling, left out unless a result names it, is strong in At. In our r²SCAN tests it raised four astatides' formation energies by 0.2 eV per At atom, lowered KAtF₄'s by as much, and narrowed the astatides' gaps by up to 0.9 eV.", "The gap in r²SCAN is typically 20 to 30% too narrow, by our tests."], "structure": {"cell": {"a": 6.906, "b": 11.884, "c": 6.858, "beta": 108.8}, "sites": [["Cs", "2a", 0, 0, 0], ["Cs", "4g", 0, 0.3269, 0], ["Rb", "4h", 0, 0.1659, 0.5], ["At", "2d", 0, 0.5, 0.5], ["O", "4i", 0.3246, 0, 0.6877], ["O", "8j", 0.1799, 0.3797, 0.6771]], "relaxed_in": "r²SCAN", "starting_structure": "a guess, made by putting other elements into another crystal's structure, with its cell estimated from like compounds, by learned potentials and a fit to DFT's volumes"}, "values": {"refractive_index_at_long_wavelengths": 1.81, "electronic_permittivity": 3.29, "refractive_index_at_589_nm": 1.87, "refractive_index_at_589_nm_by_polarisation": {"along a": 1.85, "along b": 1.87, "perpendicular to the ab plane": 1.89}, "birefringence_at_long_wavelengths": 0.031, "birefringence_at_589_nm": 0.043, "abbe_number": null, "onset_of_direct_absorption_at_1_per_μm_eV": 3.0, "onset_above_band_gap_eV": 0.39, "onset_of_direct_absorption_at_10_per_μm_eV": 3.58, "direct_absorption_at_589_nm_per_μm": 0, "efficiency_of_an_ideal_solar_cell_0.5_μm_thick_by_direct_absorption_percent": 4.3}, "ground_state": {"method": "r²SCAN", "program": "dft", "energy_above_hull_meV_per_atom": 0, "magnetic_order": "none"}, "notes_on_the_results": {"notes": ["Every transition is moved up by 1.03 eV, which makes the least direct gap 2.62 eV, as in HSE06. That is also its band gap, to within 0.02 eV.", "The transition across r²SCAN's least direct gap, at Γ, is forbidden or nearly so: its Kane energy 2|p|²/m is under 0.01 eV. No transition at that point up to 3.0 eV higher has a mean Kane energy of 1 eV.", "Direct absorption that is under 1 per μm, but can still matter in a thick piece, begins at the least direct gap of 2.62 eV.", "The polarisations' onsets lie close together: their spread, from where one reaches 1 per μm to where all do, is 0.01 eV.", "Up to 10 eV, the mean ε₂, smoothed by 0.1 eV, has peaks of 2.3 at 3.8 eV and 8.5 at 7.6 eV.", "The mean index rises by 0.0573 from 656 to 486 nm, for an Abbe number of 15.2, which doesn't count, since the crystal absorbs at or near those wavelengths.", "Sunlight (AM1.5G) offers 4.9 mA/cm² above the band gap of 2.61 eV, of which a film 500 nm thick on a mirror, with no reflection at its front, absorbs 2.1. With only the radiative loss of a perfect absorber with that gap, a film's efficiency would be 4.3%."]}, "run_times": {"this_property": ["HSE06 single point with band energies (12 atoms, 36 k-points, bands at 4 k-points): 17 s on 16 vCPUs (AMD EPYC).", "r²SCAN single point with independent-particle optics, 2 runs (12 atoms, 4×4×4 k-mesh): 33 s (1 k-point for the optics, 21 empty bands) and 13 min (51 empty bands, k·p interpolation between the k-points) on 4 vCPUs (Intel Xeon).", "Together these used 59 vCPU-minutes."]}}